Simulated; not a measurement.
{"formula": "C4H14Cl2N2O", "space_group": "C2/c", "property": "band gap under pressure", "method": {"name": "r²SCAN+rVV10, from cells of slightly less and more volume with the shape and atoms relaxed, at 0 K", "program": "dft", "known_error": "In our tests of r²SCAN on nine mostly stiff crystals without moments, the gap's dE/d ln V was on average 1.0 eV from the measured one and its dE/dP 7 meV per GPa, though a soft crystal's error per GPa can be many times that."}, "notes": ["Its molecules, chains or layers are only weakly bound to one another, so the modulus, and any slope per GPa, is rough.", "The remaining notes are on the crystal's structure and ground state.", "In a crystal of molecules, the gap in r²SCAN+rVV10 was typically 35 to 45% narrower than by G₀W₀ in our tests."], "caution": "Some of these results are doubtful; see the notes after them.", "values": {"gap_slope_with_pressure_meV_per_GPa": 146, "gap_slope_with_log_volume_eV": -3.27, "least_direct_gap_slope_with_log_volume_eV": -3.48, "hydrostatic_bulk_modulus_GPa": 22.3}, "structure": {"cell": {"a": 10.274, "b": 6.029, "c": 13.251, "beta": 104.65}, "sites": [["C", "8f", 0.0192, 0.2268, 0.4748], ["C", "8f", 0.1195, 0.1089, 0.5611], ["H", "8f", 0.0191, -0.0023, 0.3575], ["H", "8f", 0.059, 0.3078, 0.9961], ["H", "8f", 0.0762, 0.4624, 0.7664], ["H", "8f", 0.0686, 0.3482, 0.4364], ["H", "8f", 0.1217, 0.1533, 0.1618], ["H", "8f", 0.1659, 0.2247, 0.6229], ["H", "8f", 0.1971, 0.0265, 0.5316], ["O", "4e", 0, 0.4363, 0.25], ["N", "8f", 0.0507, 0.0676, 0.1066], ["Cl", "8f", 0.1953, 0.1358, 0.8316]], "relaxed_in": "r²SCAN+rVV10", "starting_structure": "a measured one from the Crystallography Open Database"}, "ground_state": {"method": "r²SCAN+rVV10", "program": "dft", "energy_above_hull_meV_per_atom": 106, "band_gap_eV": 5.87, "magnetic_order": "none"}, "notes_on_the_results": {"notes": ["With 2% less and more volume (steps of 0.02 in ln V), and the shape and atoms relaxed, the pressure changes by +0.47 and −0.42 GPa, which is a bulk modulus of 22.3 GPa. Each 1% of volume changes a by 0.41%, b by 0.36% and c by 0.30%, and the angles too.", "The r²SCAN+rVV10 gap changes by +66 meV when squeezed and by −65 meV when stretched, so dE/d ln V is −3.27 eV and dE/dP is 146.4 meV per GPa.", "The least direct gap changes by +66 meV when squeezed and by −73 meV when stretched, so its dE/d ln V is −3.48 eV and its dE/dP is 155.7 meV per GPa.", "In this method a strain lowers the structure's energy, so it is mechanically unstable, and these results are for it with its symmetry kept."]}, "run_times": {"this_property": ["r²SCAN+rVV10 relaxation in a fixed cell, 7 runs (46 atoms, 96 k-points): from 9 s (3 steps) to 45 s (7 steps) on 16 vCPUs, summing to 2.8 min.", "r²SCAN+rVV10 single point with band energies, 3 runs (46 atoms, 24 k-points, bands at 32 k-points): 6 to 13 s each on 16 vCPUs, summing to 29 s.", "Together these used 53 vCPU-minutes."]}}